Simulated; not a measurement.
{"formula": "CoTiO3", "space_group": "R-3", "property": "relaxed structure and ground state", "method": {"name": "B3LYP", "program": "dft", "in_general": "The crystal is relaxed with density functional theory in a plane-wave PAW code, using B3LYP, a hybrid functional that was fitted to molecules, with a fifth of exact exchange, with spin. DFT starts from a learned potential's guess (PET-MAD or PET-OMat) where that lies near the starting structure, and from the starting structure too where the guess goes far. A few collinear magnetic orders are tried wherever a moment survives, and the relaxation keeps the starting symmetry unless such an order lowers it. All this is at 0 K, for perfectly ordered crystals, without zero-point energy, spin–orbit coupling, a Hubbard U or long-range dispersion forces. Here r²SCAN relaxes each crystal first and searches its magnetic orders. B3LYP then relaxes it again on a coarser k-mesh, and its energy is corrected to the usual mesh by the change that r²SCAN shows between the two. In HSE06, where we tested it, that leaves an error of about 2 meV per atom in an insulator, and up to 20 in a metal. Where both functionals give a crystal no moments and a gap of over 0.15 eV, and r²SCAN shows that the coarser mesh displaces its structure, that is corrected in the same way.", "caveats": ["The hcp Co that was compared keeps the crystal's symmetry. In our tests in HSE06, a state of its d orbitals with lower symmetry lay up to 0.11 eV per atom below that, though still above fcc Co."]}, "notes": ["The hcp Co that was compared keeps the crystal's symmetry. In our tests in HSE06, a state of its d orbitals with lower symmetry lay up to 0.11 eV per atom below that, though still above fcc Co."], "structure": {"cell": {"a": 5.096, "c": 14.06}, "sites": [["Co", "6c", 0, 0, 0.1434], ["Ti", "6c", 0, 0, 0.3552], ["O", "18f", 0.0158, 0.3709, 0.9214]], "relaxed_in": "B3LYP", "starting_structure": "a measured one from the Crystallography Open Database", "before_relaxation": {"space_group": "R-3", "cell": {"a": 5.065, "c": 13.92}, "sites": [["Co", "6c", 0, 0, 0.1451], ["Ti", "6c", 0, 0, 0.3535], ["O", "18f", 0.0203, 0.3777, 0.9217]]}}, "values": {"volume_Å3_per_atom": 10.54, "density_g_per_cm3": 4.88, "band_gap_eV": 3.9, "least_direct_gap_eV": 3.91, "magnetic_order": "antiferromagnetic", "net_spin_moment_μB_per_formula_unit": 0.0, "largest_atomic_spin_moment_μB": 2.58}, "measured": ["Measured at an unlisted temperature: a = 5.065 Å and c = 13.920 Å (Newnham et al., Acta Crystallographica 17, 240, 1964; COD 2310633). The relaxed volume is 2.2% larger. In the measured cell, the relaxed fractional coordinates put every atom within 0.04 Å of its measured place."], "notes_on_the_results": {"notes": ["Relaxed CoTiO₃: space group R-3, 10 atoms in the primitive cell, 10.54 Å³ per atom, 4.88 g/cm³", "Neighbours: Co has 6 O (3 at 2.06 and 3 at 2.21 Å) [CoO₆ octahedron, angles 76 to 102°]. Ti has 6 O (3 at 1.87 and 3 at 2.11 Å) [TiO₆ octahedron, uneven bonds, angles 80 to 103°]. O has 2 Ti at 1.87 and 2.11 Å and 2 Co at 2.06 and 2.21 Å. The shortest Co–Ti distance is 2.98 Å, Ti–Ti 3.01 Å and Co–Co 3.01 Å.", "Formation energy: −2.633 eV per atom, from ferromagnetic fcc Co (space group Fm-3m; B3LYP puts this form 191 meV per atom lower than hcp Co), hcp Ti (space group P6_3/mmc) and O₂ molecules.", "Magnetism: antiferromagnetic, with no net moment. Spins are parallel out to 3.01 Å, and opposed in all of the Co–Co pairs at 4.03 Å and in none at 5.10 Å. The moments within atomic spheres, whose radii are about 0.4 of each atom's shortest bond and so grow with it, are Co ±2.58, Ti ±0.03, O ±0.06 μB. r²SCAN searched the magnetic orders from nine collinear starts, and its best with opposed spins was then relaxed in B3LYP, as were parallel spins. In B3LYP it lies 3.1 meV per Co below them. In r²SCAN itself, the best order with opposed spins lies 5.2 meV per Co below parallel spins.", "r²SCAN had relaxed the crystal to 10.19 Å³ per atom.", "Band gap (B3LYP): 3.90 eV, indirect. The least direct gap is 3.91 eV. That is in the zone of the magnetic cell, which is twice as large as the crystal's primitive cell and folds its bands. On this structure r²SCAN's gap is 1.42 eV, and its least direct gap is 1.49 eV."]}, "run_times": {"this_calculation": ["r²SCAN single point, 12 runs: from 2 s (10 atoms, 4×4×4 k-mesh, light settings) to 60 s (20 atoms, 32 k-points, spin-polarised, light settings) on 4 vCPUs, summing to 4.0 min.", "r²SCAN single point, 5 runs (spin-polarised): from 11 s (10 atoms, 8×8×8 k-mesh) to 41 s (10 atoms, 432 k-points) on 16 vCPUs, summing to 1.7 min.", "r²SCAN relaxation (10 atoms, 98 k-points, spin-polarised, 8 steps): 18 s on 16 vCPUs (Intel Xeon).", "B3LYP single point, 4 runs (spin-polarised): from 36 s (10 atoms, 4×4×4 k-mesh) to 3.1 min (20 atoms, 32 k-points) on 16 vCPUs, summing to 6.6 min.", "PBEsol+U single point, 4 runs (spin-polarised): from 2 s (10 atoms, 3×3×3 k-mesh) to 13 s (20 atoms, 16 k-points) on 4 vCPUs, summing to 25 s.", "PBEsol+U search for the lowest filling of the orbitals, 2 runs (spin-polarised, light settings): 30 s (10 atoms, 3×3×3 k-mesh) and 78 s (20 atoms, 16 k-points) on 4 vCPUs (Intel Xeon).", "B3LYP relaxation, 2 runs (spin-polarised, 7 steps): 14 min (10 atoms, 4×4×4 k-mesh) and 25 min (20 atoms, 32 k-points) on 16 vCPUs (Intel Xeon).", "r²SCAN single point with band energies, 2 runs (20 atoms, 242 k-points, spin-polarised): 19 s (bands at 47 k-points) and 21 s (bands at 18 k-points) on 16 vCPUs (Intel Xeon).", "B3LYP single point with band energies (20 atoms, 32 k-points, bands at 1 k-point, spin-polarised): 99 s on 16 vCPUs (Intel Xeon).", "Together these used 14 vCPU-hours."]}}